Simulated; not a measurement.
{"formula": "Gd2(C3H2O6)3·6H2O", "space_group": "R32", "property": "electronic permittivity and Born charges", "method": {"name": "HSE06 perturbation theory, with the ions held, on the structure from r²SCAN+rVV10, in its magnetic order", "program": "dft", "known_error": "In our tests of HSE06 on 15 magnetic insulators, beside four in which it gave no value or didn't finish, the electronic permittivity was typically 6% from the measured one, and no crystal's mean error was much over 10%, except in two compounds of Eu, whose values were 20 and 51% too high, but no tested crystal was molecular or hydrogen-bonded or was made of layers or chains."}, "notes": ["The indices and the reflectance, at normal incidence, hold well below the gap and above the vibrations, and the polarisability is by Clausius and Mossotti's relation. A single permittivity is a mean over directions, and the single index and the reflectance follow from the mean electronic permittivity. The principal indices are listed lowest first, and the birefringence is their spread.", "Tensors have x along a and y in the plane of a and b, and a Born tensor is that of the atom at its site's listed position, with a row for each direction of the field. An element's sites are numbered in the structure's order.", "The structure's stability wasn't tested in HSE06.", "The remaining notes are on the crystal's structure and ground state.", "The gap in r²SCAN+rVV10 is typically 20 to 30% too narrow, by our tests.", "r²SCAN+rVV10 can choose the wrong magnetic order, or give one to a crystal that really has none."], "caution": "The crystal's structure or ground state is in some doubt; see the notes after the results.", "values": {"electronic_permittivity": 2.33, "refractive_index": 1.53, "principal_refractive_indices": [1.501, 1.538, 1.538], "birefringence": 0.038, "reflectance_below_the_gap": 0.043, "electronic_polarisability_Å3_per_formula_unit": 39.8, "electronic_permittivity_tensor": [[2.37, 0, 0], [0, 2.37, 0], [0, 0, 2.25]], "born_charges_e": [{"site": "Gd", "mean": 3.85, "tensor": [[3.84, 0.15, 0], [-0.15, 3.84, 0], [0, 0, 3.86]]}, {"site": "H1", "mean": 0.82, "tensor": [[1.17, 0.44, -0.7], [0.55, 0.64, -0.52], [-0.45, -0.29, 0.65]]}, {"site": "H2", "mean": 0.7, "tensor": [[0.37, 0.21, 0.09], [0.28, 1.0, 0.57], [0.21, 0.59, 0.72]]}, {"site": "H3", "mean": 0.56, "tensor": [[0.84, 0.12, 0.11], [0.13, 0.41, 0.1], [0.29, 0.13, 0.43]]}, {"site": "C1", "mean": 1.03, "tensor": [[1.17, 0, 0], [0, 1.97, 0.3], [0, 0.42, -0.04]]}, {"site": "C2", "mean": 1.61, "tensor": [[2.76, 0.77, -0.27], [0.58, 0.71, -0.6], [-0.06, -0.9, 1.36]]}, {"site": "O1", "mean": -1.2, "tensor": [[-1.33, -0.1, 0.35], [-0.1, -1.04, -0.12], [0.38, -0.26, -1.23]]}, {"site": "O2", "mean": -1.48, "tensor": [[-1.79, 0.51, -0.86], [0.78, -1.42, 0.33], [-0.81, -0.01, -1.23]]}, {"site": "O3", "mean": -1.47, "tensor": [[-1.05, 0.54, -0.47], [0.75, -2.34, -0.05], [-0.46, -0.26, -1.01]]}, {"site": "O4", "mean": -1.33, "tensor": [[-2.1, -0.26, 0.11], [-0.01, -0.94, 0.35], [-0.14, 0.21, -0.96]]}]}, "structure": {"cell": {"a": 9.603, "c": 20.414}, "sites": [["Gd", "6c", 0, 0, 0.2322], ["H", "18f", 0.0282, 0.835, 0.6447], ["H", "18f", 0.0707, 0.5646, 0.7907], ["H", "18f", 0.0868, 0.8424, 0.8704], ["C", "9d", 0.4648, 0, 0], ["C", "18f", 0.0221, 0.3785, 0.0604], ["O", "18f", 0.0133, 0.8317, 0.151], ["O", "18f", 0.0377, 0.2702, 0.7613], ["O", "18f", 0.058, 0.4903, 0.2641], ["O", "18f", 0.0541, 0.856, 0.3193]], "relaxed_in": "r²SCAN+rVV10", "starting_structure": "a measured one from the Crystallography Open Database"}, "ground_state": {"method": "r²SCAN+rVV10", "program": "dft", "energy_above_hull_meV_per_atom": 65, "magnetic_order": "ferromagnetic", "kind_of_order_is_decided_in_this_method": false}, "notes_on_the_results": {"notes": ["The remaining notes are on the crystal's structure and ground state.", "The magnetic order is undecided, since the lowest states are too close to rank with confidence.", "The gap depends on the order: in r²SCAN+rVV10 and on the same k-points, another state, with opposed spins and no net moment, has a gap that is 0.06 eV wider."]}, "run_times": {"this_property": ["HSE06 single point (53 atoms, 9 k-points, spin-polarised): 83 s on 16 vCPUs (Intel Xeon).", "HSE06 DFPT permittivity and Born charges with their ground state (53 atoms, 9 k-points, further k-points of its own for the field's response, spin-polarised): 6.3 min on 32 vCPUs (Intel Xeon).", "Together these used 3.7 vCPU-hours."]}}